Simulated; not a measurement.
{"formula": "Sn2P2Se6", "space_group": "P2_1/c", "property": "point defect", "of": {"defect": "Se vacancy", "site": ["Se", "4e", 0.1048, 0.1881, 0.9412]}, "method": {"name": "r²SCAN+rVV10 supercell at one k-point, searched from several starting structures in PBEsol, corrected for its size, and set against HSE06's band edges", "program": "VASP 6.6.1, with our DFT code for the band edges and the permittivity, and pydefect 0.10.1 for the correction", "known_error": "Seven anion vacancies' levels were 0.6 eV from measured ones on average; formation energies were 0.5 eV off for Schottky and Frenkel pairs, nearly all in halides, and a like calculation of neutral oxygen vacancies was 0.8 eV off."}, "notes": ["The remaining notes are on the crystal's structure and ground state.", "The gap in r²SCAN+rVV10 is typically 20 to 30% too narrow, by our tests."], "caution": "Some of these results are doubtful; see the notes after them.", "structure": {"cell": {"a": 6.852, "b": 7.673, "c": 11.909, "beta": 124.36}, "sites": [["Sn", "4e", 0.2482, 0.128, 0.2891], ["P", "4e", 0.1224, 0.6062, 0.0673], ["Se", "4e", 0.1048, 0.1881, 0.9412], ["Se", "4e", 0.2912, 0.6985, 0.9646], ["Se", "4e", 0.3783, 0.0065, 0.7669]], "relaxed_in": "r²SCAN+rVV10", "starting_structure": "a measured one from the Crystallography Open Database"}, "values": {"host_band_gap_eV": 1.71, "stable_charges": [2, 0, -2], "transition_levels": [{"charges": "+2/0", "above_valence_band_eV": 0.13, "below_conduction_band_eV": 1.58}, {"charges": "0/-2", "above_valence_band_eV": 1.38, "below_conduction_band_eV": 0.33}], "formation_energy_with_fermi_level_at_valence_band_top_eV": {"+2": 0.26, "+1": 0.69, "0": 0.52, "-1": 2.17, "-2": 3.28}, "formation_energy_with_fermi_level_in_mid_gap_eV": 0.52, "growth_for_these_energies": {"favours_the_defect": "most", "chemical_potentials_from_elements_at_0_K_eV": {"Se": -0.2}, "in_equilibrium_with": ["the phases into which the crystal would decompose, in its place", "elemental P", "solid SnSe₂ from the Materials Project", "solid SnP₂Se₆ (structure by analogy)"]}, "capture_of_a_carrier": {"charge_before": -2, "captures": "hole", "zero_phonon_line_eV": 1.11, "relaxation_energy_eV": 0.42, "mean_phonon_energy_meV": 19, "huang_rhys_factor": 21.6, "classical_barrier_to_nonradiative_capture_eV": 0.29, "emission_peak_if_radiative_eV": 0.69, "emission_width_at_300_K_eV": 0.35}}, "ground_state": {"method": "r²SCAN+rVV10", "program": "our DFT code", "energy_above_hull_meV_per_atom": 12, "magnetic_order": "none"}, "notes_on_the_results": {"notes": ["Charges from +2 to −2 were calculated, in a supercell of 60 atoms whose images lie 10.3 Å apart. There, at one mean-value k-point, away from Γ, VASP relaxed twelve defect structures with PBEsol, and then, with r²SCAN+rVV10, the best at each charge that the defect held. A relaxation stops, often at its first step in the second functional, once it is predicted to gain under 4 meV more in the first or 8 meV in the second, and that gain is counted. One that runs out of steps may have up to 50 meV left. The size correction (after Kumagai and Oba) uses a static permittivity of 29 to 60 by axis. Of three sites it is on the one that is lowest at a charge of 0, by 0.09 and 0.33 eV in PBEsol. Its other charges were started only there, and on another site its levels may differ.", "Aligned by the mean electrostatic potential, HSE06's valence-band top lies 0.19 eV below r²SCAN+rVV10's, and its conduction-band bottom 0.17 eV above r²SCAN+rVV10's, whose gap is 1.35 eV with the supercell's settings. These values leave out spin–orbit coupling, which narrows the ground state's gap by 0.03 eV. Unless it is said below, a deep level stays put while those edges move, so its depth changes by that edge's shift.", "The level (+2/0) takes more than one electron at once (negative U), and there the charge +1 lies 0.30 eV higher. The level (0/−2) takes more than one electron at once (negative U), and there the charge −1 lies 0.27 eV higher.", "At a charge of 0, its nearest P (at first 2.18 Å away) moves about 0.35 Å inwards, and one Se and one Sn have formed a bond of 2.97 Å. At a charge of +2, one P atom nearby moves 1.1 Å away from the site, and then has 3 Se at 2.14 to 2.34 Å and 1 P at 2.17 Å, and 6 atoms have between them formed 1 P–Se bond of 2.34 Å and 2 Se–Sn bonds of 2.90 to 3.11 Å. At a charge of −2, one P atom nearby moves 1.0 Å towards the site, and then has 1 P at 2.20 Å and 1 Se at 2.26 Å.", "These energies put the crystal 12 meV per atom above its competing phases of other formulas, which is within the functional's error, so it is taken as level with them, which narrows the chemical potentials' range or fixes them.", "At a charge of −2 the defect can capture a hole from the valence-band top, which frees 1.11 eV. The atoms then move, by 5.9 amu^½ Å in mass-weighted distance, and give 0.42 eV to phonons, so the emission peaks at 0.69 eV. Of that relaxation, 0.12 eV is the correction for the cell's size, mostly for the ions' polarisation beyond it. The motion and its forces are only those within the cell. By the forces that set off that motion, the phonons' mean energy is 19 meV, and so the Huang–Rhys factor is 22. That makes the band 0.21 eV wide at half its height in the cold, and 0.35 eV at 300 K. The two states' parabolas cross 0.29 eV up, which is the classical barrier to capture without light. Any error in HSE06's gap passes into these energies. This capture is at the level (−1/−2), 1.11 eV above the valence-band top and 0.61 eV below the conduction-band bottom. That isn't among the levels above, since the state at a charge of −1 misses being stable by 0.27 eV where it comes nearest. In that state, with one unpaired electron and 72% of the atoms' spin on one Se, one P and one Sn, its nearest P (at first 2.18 Å away) moves about 0.55 Å inwards. Stiff modes rule the phonons' mean energy, so the Huang–Rhys factor is a lower bound. In our tests in GaN, this method's emission peaks were 0.15 to 0.9 eV too low.", "That near the valence-band top, and at so high a charge, (+2/0) may not lie in the gap at all, given the error of the correction for the cell's size.", "With the Fermi level less than 0.07 eV below the conduction-band bottom its energy is below zero, so it would form until it had pushed the Fermi level back.", "The level (+2/0) lies inside r²SCAN's own valence band, and would leave the gap if it moved with that edge to HSE06's. Only the nearest neighbours are listed, so longer bonds may be left out.", "Another form of this crystal is 2 meV per atom lower, so this one may be unstable to a distortion that this supercell can't hold."]}, "run_times": {"this_property": ["Our DFT code, r²SCAN single point (20 atoms, 24 k-points): 20 s on 4 vCPUs (AMD EPYC).", "Our DFT code, r²SCAN single point (20 atoms, 72 k-points): 13 s on 16 vCPUs (AMD EPYC).", "Our DFT code, r²SCAN single point with band energies, 3 runs (20 atoms, 24 k-points): from 14 s (bands at 44 k-points) to 22 s (bands at 71 k-points) on 16 vCPUs (AMD EPYC), summing to 52 s.", "Our DFT code, HSE06 single point with band energies (20 atoms, 36 k-points, bands at 6 k-points): 5.8 min on 32 vCPUs (AMD EPYC).", "Our DFT code, r²SCAN single point with band energies (20 atoms, 36 k-points, bands at 4 k-points): 24 s on 4 vCPUs (AMD EPYC).", "Our DFT code, r²SCAN DFPT Γ-point phonons, permittivity and Born charges with their ground state (20 atoms, 36 k-points, further k-points of its own for the field's response): 3.4 min on 16 vCPUs (AMD EPYC).", "Our DFT code, r²SCAN DFPT Γ-point phonons with their ground state (20 atoms, 120 k-points): 3.2 min on 16 vCPUs (AMD EPYC).", "pydefect, finite-size charge corrections, 14 runs: 2 to 3 s each on 4 vCPUs (AMD EPYC), summing to 30 s.", "Its runs, timed or not, include those on the perfect crystal, and any on an element, but not those behind its hull of competing phases."]}}